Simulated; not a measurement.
{"formula": "Ag2CoF4", "space_group": "Pbca", "property": "effective masses", "method": {"name": "r²SCAN+U without spin–orbit coupling or phonons, as the bare bands' conductivity masses, averaged over each edge's carriers at 300 K", "program": "The DFT code and BoltzTraP2 26.3.1"}, "notes": ["A carrier's mass is the harmonic mean over directions.", "The distance to the next band is the least at one k-point, among the states within 0.1 eV of the edge.", "The moments are held in their order, which a real crystal may have lost at 300 K. Another order, even of nearly the same energy, can halve or double a heavy mass.", "These masses can depend strongly on the U, and with the same U two codes differed by a quarter in one of our tests. Real carriers in such a crystal may hop as small polarons, which are left out.", "The remaining notes are on the crystal's structure and ground state.", "In our tests on five chlorides and bromides, the gap in r²SCAN with a U was up to 1.5 eV too narrow. We have tested no fluoride, whose gap may be several eV too narrow.", "r²SCAN+U can choose the wrong magnetic order, or give one to a crystal that really has none."], "caution": "Some of these results are doubtful; see the notes after them.", "values": {"electron_mass_mₑ": 0.53, "electron_masses_by_direction_mₑ": {"along b": 0.45, "along a": 0.57, "along c": 0.58}, "electron_density_of_states_mass_mₑ": 0.53, "effective_density_of_conduction_states_at_300_K_per_cm3": 9.6e+18, "conduction_bottom_at": "Γ", "distance_to_the_next_conduction_band_of_its_spin_eV": 0.94, "hole_mass_mₑ": 9.3, "hole_masses_by_direction_mₑ": {"along b": 6.4, "along c": 12, "along a": 12}, "hole_density_of_states_mass_mₑ": 8.2, "effective_density_of_valence_states_at_300_K_per_cm3": 5.9e+20, "valence_top_at": "Γ", "distance_to_the_next_valence_band_of_its_spin_eV": 0.0}, "structure": {"cell": {"a": 5.519, "b": 12.701, "c": 5.443}, "sites": [["Ag", "8c", 0.0253, 0.1607, 0.4951], ["Co", "4a", 0, 0, 0], ["F", "8c", 0.0122, 0.6598, 0.5378], ["F", "8c", 0.1805, 0.5153, 0.1787]], "relaxed_in": "r²SCAN+U (U = 2.3 eV on Co)", "starting_structure": "a calculated one from the Alexandria database"}, "ground_state": {"method": "r²SCAN+U", "program": "dft", "energy_above_hull_meV_per_atom": 25, "magnetic_order": "antiferromagnetic"}, "notes_on_the_results": {"notes": ["The gap of these bands, 1.29 eV, is well under HSE06's, 2.23, but HSE06 can overstate the gaps of such compounds, so either may be the nearer."], "on_the_method": {"known_error": "We have no test on magnets or on bands as narrow as its holes', whose masses depend strongly on the functional and the U, and whose real carriers often hop as small polarons."}}, "run_times": {"this_property": ["r²SCAN+U single point with band energies, 8 runs (28 atoms, 100 k-points, spin-polarised): from 53 s (bands at 47 k-points) to 5.1 min (bands at 258 k-points) on 16 vCPUs, summing to 18 min.", "BoltzTraP2, band interpolation and Boltzmann transport (28 atoms, 24 bands, 511 irreducible k-points): 26 s on 4 vCPUs (AMD EPYC).", "Together these used 4.7 vCPU-hours."]}}